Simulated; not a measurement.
{"step": "N2H4* → NH2NH* + H*", "face": "Mo(321)", "about": "Part of a network of reactions for the thermal atomic layer deposition of Mo on itself. The slab was cut from the crystal at rev-vdW-DF2's lattice (a = 3.149 Å), and is 8.2 Å thick, with its lowest 45% of atoms held. It has narrow (110) terraces, between close-packed steps. In rev-vdW-DF2's tests of this slab with Cl, CO and an adatom, a finer k-mesh than the energies' moved an energy of adsorption by up to 0.02 eV (0.9%), a wider cell (where the site was the same) by 0.010 eV (0.5%), and more held layers by 0.007 eV (0.4%), where the percentages are of those energies' mean size.", "method": "Plane-wave PAW DFT in our DFT code. rev-vdW-DF2 made the structures and vibrations, from starts that learned potentials proposed, and r²SCAN+rVV10, optB88-vdW and RPBE are single points on those structures. optB88-vdW is close kin to rev-vdW-DF2, so their agreement shows little, and RPBE has no dispersion, so it binds large fragments too weakly. A star marks what is adsorbed. Each fragment is alone in its cell on a clean face, where a film that grows is crowded and rough. Energies are electronic, with no zero-point energy unless they say so. The slab is Mo66, with its lowest 30 atoms held, in a cell of 1.11 nm² by 25 Å, with a dipole correction. Its k-mesh is 2×2 shifted for structures and 3×3 for energies, which are extrapolated from a Gaussian smearing of 0.2 eV. Each energy had a search for lower electronic states. rev-vdW-DF2's also tested for a magnet, and the other methods have spin only where it found one. Wavenumbers are with the slab held still, so by the reduced mass the stretch of a bond to one of its atoms is too low, by up to about half where that atom is much the lighter. Reactants and products are each at their lowest found, and apart, from runs that aren't among those timed here. Free molecules and solids were relaxed in rev-vdW-DF2 too, in cells and meshes of their own, and each method has one cutoff for them and the slab. Atoms count as bonded within 1.22 times the sum of their covalent radii plus 0.1 Å, and hollows of different stacking aren't told apart.", "search": "The learned potential PET-MAD began 18 scans and 40 guesses with the bonds half made, and refined the lowest, which it also tried at 24 other places. Another learned potential climbed from 32 copies of the lowest tops. DFT tried 3 of the lowest paths, and a lower one may exist. Moves between sites and conformers are taken to be faster than the step. One calculator jumped between all these structures, which is the likely cause of any warning on its trajectory's energy.", "known_errors": ["Against 15 barriers of small molecules on Ru, Rh, Ir and NiAl, derived from measurements (three are those of functionals that match molecular beams, one of them RPBE), the mean absolute error was 0.41 eV (46% of the mean size) in rev-vdW-DF2, 0.50 (55%) in r²SCAN+rVV10, 0.35 (39%) in optB88-vdW and 0.16 (18%) in RPBE. On average rev-vdW-DF2 put the 7 from the gas 0.56 eV (77%) too low, the 5 splittings on the surface 0.29 eV (31%) too low and the 3 recombinations 0.28 eV (22%) too high. In rev-vdW-DF2, 29 differences between them of over 0.2 eV (0.87 on average) were 58% off, and 86% had the right sign. So rev-vdW-DF2 missed our pass mark (0.2 eV and 25%, with differences under 50% off and 85% right in sign). RPBE met it. Trends between faces are barely tested. No measured case had a halogen, a precursor or a large ligand, or was on Mo or a silicide.", "A random 162 steps were searched again on PET-MAD alone, about three times as hard and from another seed. In rev-vdW-DF2 its top was over 0.1 eV lower (about 14% of a typical barrier) in 24, and that much higher in 11. Only 10 of the lower ones were converged saddles that lead to the products, and those were at most 0.5 eV lower.", "As a test of the program alone, VASP made r²SCAN+rVV10 single points on the same structures for 1099 steps of smaller fragments without spin. Its barriers differed from our DFT code's by a mean 0.004 eV (0.6% of their mean size), and by at most 0.03."], "outcome": "The top is a saddle that was converged on DFT's forces, with a negative curvature along its mode. DFT relaxations from its two sides gave the structures before and after it. Those could stop at 0.05 eV/Å, so either may be a shelf and no true minimum.", "top_above_the_reactants_eV": {"rev-vdW-DF2": 0.6, "r²SCAN+rVV10": 0.65, "optB88-vdW": 0.66, "RPBE": 0.81, "range": "0.21 eV, 31% of their mean size (0.06 eV without RPBE)"}, "top_above_the_free_molecule_eV": {"rev-vdW-DF2": -1.28, "r²SCAN+rVV10": -1.41, "optB88-vdW": -1.2, "RPBE": -0.33, "range": "1.08 eV, 102% of their mean size (0.21 eV without RPBE)", "signs": "agree"}, "reaction_energy_eV": {"rev-vdW-DF2": -1.14, "r²SCAN+rVV10": -1.24, "optB88-vdW": -1.15, "RPBE": -1.03, "range": "0.21 eV, 18% of their mean size (0.10 eV without RPBE)", "signs": "agree"}, "rates": {"about": "By transition-state theory, at kT/h over the highest in free energy of the top and the two sides, with no tunnelling, diffusion or count of equivalent paths. Where two fragments meet, a constant is per site, and is to be multiplied by both coverages. The adsorbate's atoms vibrate harmonically on a rigid slab, with imaginary modes and those under 50 cm⁻¹ raised to that, which understates the entropy of what is loosely bound.", "°C": [200, 300, 400], "forward": {"rev-vdW-DF2_zero_point_change_to_the_top_eV": -0.2, "rev-vdW-DF2_prefactor_over_the_top_at_300_°C_per_s": "3.6e+12", "log10_rate_constant_per_s": {"rev-vdW-DF2": [8.3, 9.1, 9.6], "r²SCAN+rVV10": [7.8, 8.7, 9.3], "optB88-vdW": [7.7, 8.6, 9.2], "RPBE": [6.0, 7.2, 8.1], "range": [2.3, 1.9, 1.5], "range_without_RPBE": [0.6, 0.5, 0.4]}}, "backward": {"rev-vdW-DF2_zero_point_change_to_the_top_eV": -0.06, "rev-vdW-DF2_prefactor_over_the_top_at_300_°C_per_s": "1.5e+13", "log10_rate_constant_per_s": {"rev-vdW-DF2": [-4.7, -1.5, 0.7], "r²SCAN+rVV10": [-6.4, -2.9, -0.5], "optB88-vdW": [-5.4, -2.1, 0.2], "RPBE": [-5.8, -2.5, -0.1], "range": [1.7, 1.4, 1.2], "range_without_RPBE": [1.7, 1.4, 1.2]}}, "from_the_gas": {"about": "Of an ideal gas that is trapped at every collision, and then either leaves or takes this step, on 15 sites a nm².", "collisions_per_site_and_s_at_10_Pa": [14000.0, 13000.0, 12000.0], "log10_chance_per_collision": {"rev-vdW-DF2": [0.0, 0.0, 0.0], "r²SCAN+rVV10": [0.0, 0.0, 0.0], "optB88-vdW": [0.0, 0.0, 0.0], "RPBE": [-0.1, -0.4, -0.8], "range": [0.1, 0.4, 0.8], "range_without_RPBE": [0.0, 0.0, 0.0]}}}, "in_rev-vdW-DF2": {"apart": {"N2H4*": "N to 1 Mo (×2)", "H*": "H to 2 Mo", "NH2NH*": "N to 2 Mo; N to 1 Mo"}, "along_the_path": {"before": {"eV_against_the_top_on_the_structures_mesh": -0.57, "parting_N1–H3_Å": 1.04, "bonded": "N to 1 Mo (×2)"}, "top": {"eV_against_the_top_on_the_structures_mesh": 0.0, "parting_N1–H3_Å": 1.36, "bonded": "N to 2 Mo; H to 1 Mo; N to 1 Mo"}, "after": {"eV_against_the_top_on_the_structures_mesh": -1.28, "parting_N1–H3_Å": 3.18, "bonded": "N to 2 Mo; H to 3 Mo; N to 1 Mo"}}, "at_the_top": {"bonds_to_the_slab_Å": {"N1–Mo(s)": [2.21, 2.65], "H3–Mo(s)": [2.06], "N4–Mo(s)": [2.27]}, "own_bonds_Å": {"N1–H2": 1.03, "N1–H3": 1.36, "N1–N4": 1.46, "N4–H5": 1.03, "N4–H6": 1.04}, "bader_charge_e": -0.39, "bader_charges_e": {"N1": -0.75, "H2": 0.35, "H3": 0.01, "N4": -0.76, "H5": 0.38, "H6": 0.37}, "work_function_eV": {"clean": 4.45, "with_it": 3.75}, "d_band_centre_of_the_bonded_atoms_when_clean_eV": -0.18, "largest_move_of_a_slab_atom_Å": 0.12, "wavenumbers_cm-1": "1274i 133 175 198 337 400 520 699 862 932 1049 1201 1235 1304 1529 3177 3230 3366", "structure_Å": "N1 0.00 0.00 1.18; H2 -0.12 0.75 1.89; H3 0.96 0.61 0.45; N4 0.69 -1.16 1.74; H5 0.30 -1.39 2.66; H6 1.70 -0.95 1.84; Mo(s) 0.34 0.10 -1.44; Mo(s) -1.78 -0.64 0.05; Mo(s) 0.39 -2.64 0.05"}}, "notes": ["No barrier was sought between the gas and its adsorbed state."], "run_times": ["a search for a fragment's poses with the learned potential PET-MAD (72 atoms): 180 s on 16 vCPUs (AMD EPYC).", "a search for a step's saddles with the learned potential PET-MAD (72 atoms): 1,062 s on 16 vCPUs (AMD EPYC).", "rev-vdW-DF2 search for a saddle and its ends in our DFT code, with the learned potential PET-MAD choosing the steps (72 atoms): 1,141 s on 16 vCPUs (AMD EPYC).", "rev-vdW-DF2 relaxation of a slab in our DFT code (66 atoms): 29 s on 16 vCPUs (AMD EPYC).", "rev-vdW-DF2 single point on a slab in our DFT code, with a search for lower electronic states, 3 runs (66 to 72 atoms): 16 to 450 s each on 16 vCPUs (AMD EPYC).", "r²SCAN+rVV10 single point on a slab in our DFT code, with a search for lower electronic states, 2 runs (66 to 72 atoms): 117 to 170 s each on 16 vCPUs (AMD EPYC).", "optB88-vdW single point on a slab in our DFT code, with a search for lower electronic states, 2 runs (66 to 72 atoms): 36 to 87 s each on 16 vCPUs (AMD EPYC).", "RPBE single point on a slab in our DFT code, with a search for lower electronic states, 2 runs (66 to 72 atoms): 34 to 60 s each on 16 vCPUs (AMD EPYC).", "searches for saddles and their ends with a learned potential, and not DFT (72 atoms): 12 s on one shared H100.", "rev-vdW-DF2 force constants of an adsorbate by finite differences in our DFT code (72 atoms): 940 s on 16 vCPUs (AMD EPYC)."]}